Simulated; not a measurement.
{"formula": "GaTe", "space_group": "C2/m", "property": "phonon spectrum", "method": {"name": "harmonic phonons by finite displacements in r²SCAN+rVV10", "program": "Our DFT code for the forces and phonopy 4.13 for the interpolation, with our own scripts for the force constants and sums", "known_error": "In our tests of r²SCAN, 11 of 136 crystals with a measured structure had an imaginary mode, and in 7 crystals whose lowest mode was at 20i to 73i cm⁻¹, VASP's lay within 9 cm⁻¹ of it."}, "notes": ["The band gap in r²SCAN+rVV10 is too small for Born charges, so the LO–TO splitting is left out near Γ, and the top of each band of modes may be too low. So may the highest frequency, and any gap between the bands may be too wide or not be real.", "The zone's boundary is listed only where a wave doubles the cell.", "Wavevectors q are in the reciprocal axes of the conventional cell.", "The values leave out spin–orbit coupling.", "The remaining notes are on the crystal's structure and ground state.", "A crystal with this formula and space group has been made, but this one began from another, predicted structure, and needn't have the same arrangement of atoms."], "caution": "Some of these results are doubtful; see the notes after them.", "values": {"has_imaginary_modes": null, "highest_frequency_cm-1": 286, "optical_frequencies_at_gamma_cm-1": [73, 79, 128, 134, 153, 165, 166, 201, 285], "frequencies_at_zone_boundary_cm-1": {"q = (1, 0, 1/2)": [10, 47, 48, 50, 91, 99, 162, 164, 170, 189, 205, 279], "q = (0, 0, 1/2)": [19, 29, 33, 72, 73, 124, 139, 149, 161, 169, 208, 286], "q = (1, 0, 0)": [21, 42, 52, 56, 90, 96, 159, 160, 172, 188, 206, 279], "q = (1/2, 1/2, 1/2)": [27, 46, 73, 87, 88, 123, 144, 155, 168, 192, 200, 276], "q = (1/2, 1/2, 0)": [33, 53, 68, 87, 90, 119, 149, 150, 167, 195, 195, 277]}, "dispersion_cm-1": {"(ζ, 0, 0)": {"ζ = 0": [0, 0, 0, 73, 79, 128, 134, 153, 165, 166, 201, 285], "ζ = 1/4*": [11, 13, 27, 72, 78, 117, 148, 154, 163, 168, 202, 284], "ζ = 1/2*": [19, 25, 45, 67, 77, 107, 156, 162, 167, 170, 205, 282], "ζ = 3/4*": [21, 36, 51, 61, 84, 100, 158, 160, 172, 182, 206, 280], "ζ = 1": [21, 42, 52, 56, 90, 96, 159, 160, 172, 188, 206, 279]}, "(0, ζ, 0)": {"ζ = 0": [0, 0, 0, 73, 79, 128, 134, 153, 165, 166, 201, 285], "ζ = 1/4*": [24, 37, 51, 70, 98, 123, 135, 148, 170, 183, 193, 281], "ζ = 1/2*": [45, 46, 71, 76, 97, 121, 146, 156, 164, 195, 195, 277], "ζ = 3/4*": [28, 58, 63, 75, 91, 101, 150, 171, 174, 184, 200, 277], "ζ = 1": [21, 42, 52, 56, 90, 96, 159, 160, 172, 188, 206, 279]}, "(0, 0, ζ)": {"ζ = 0": [0, 0, 0, 73, 79, 128, 134, 153, 165, 166, 201, 285], "ζ = 1/8*": [7, 10, 12, 73, 78, 127, 134, 153, 164, 167, 202, 285], "ζ = 1/4*": [13, 20, 22, 73, 77, 126, 136, 151, 163, 168, 204, 285], "ζ = 3/8*": [18, 26, 30, 72, 74, 124, 138, 150, 162, 169, 207, 286], "ζ = 1/2": [19, 29, 33, 72, 73, 124, 139, 149, 161, 169, 208, 286]}}, "density_of_states": {"bin_width_cm-1": 20, "percent_of_modes": [2, 9, 11, 11, 8, 7, 2, 13, 14, 11, 3, 0, 0, 5, 3], "percent_imaginary": "<0.1"}, "mean_frequency_cm-1": null, "zero_point_energy_meV_per_atom": null, "vibrational_entropy_J_per_K_mol_atoms": null, "isochoric_heat_capacity_J_per_K_mol_atoms": null}, "measured": ["Measured on GaTe (monoclinic layered, C2/m): highest zone-centre phonon 280 cm⁻¹ (300 K, Raman spectroscopy).", "Measured on GaTe (monoclinic, C2/m): highest zone-centre phonon 283.8 cm⁻¹ (angle-resolved polarized Raman)."], "structure": {"cell": {"a": 10.251, "b": 4.079, "c": 6.315, "beta": 103.07}, "sites": [["Ga", "4i", 0.1083, 0, 0.4527], ["Te", "4i", 0.3303, 0, 0.7817]], "relaxed_in": "r²SCAN+rVV10", "starting_structure": "a calculated one from the Alexandria database"}, "ground_state": {"method": "r²SCAN+rVV10", "program": "our DFT code", "energy_above_hull_meV_per_atom": 88, "magnetic_order": "none"}, "notes_on_the_results": {"notes": ["The force constants are from frozen waves at 6 distinct wavevectors, on a superlattice that is at least 8 Å across. The softest waves were calculated again with more k-points. One more wave was calculated, where the interpolation was imaginary.", "With so small a gap the electrons are smeared by 0.15 eV, as a metal's are, which can put some of them across it.", "It isn't settled whether any mode is imaginary. The lowest calculated mode is 19i cm⁻¹ at q = (2/3, 0, 1/3). That mode's stiffness is within the calculation's noise of zero. It has 69% of its kinetic energy on Te and 31% on Ga. Te moves furthest.", "The sums over the modes don't count as values, since they need every mode to be real, which is in doubt. With every imaginary mode taken as a real one of the same size, the sums over the zone give a mean frequency of 128 cm⁻¹, a zero-point energy of 23.9 meV per atom, and at 298 K an entropy of 42.5 and a heat capacity of 23.9 J/(K·mol of atoms). The lowest gap in the spectrum runs from 208 to 276 cm⁻¹.", "The dispersion's lines are in the reciprocal axes of the conventional cell, and run from Γ up to the wave that doubles the primitive cell. A point with * is interpolated, which is least sure for the lowest branches, and can make a real mode imaginary. On a superlattice under 10 Å across, a low mode with * can be off by half or more, as one was in our test of HfVGe. Here the interpolation may well make the lowest modes too soft. Without the LO–TO splitting, its longitudinal modes may be too low at ζ = 0, and any interpolated point is less sure.", "The remaining notes are on the crystal's structure and ground state.", "The crystal lies 88 meV per atom above another structure of this formula, a measured one (COD 2107252) in space group C2/m too but with its atoms arranged differently.", "In r²SCAN+rVV10, a gap as narrow as this crystal's is often half the real one, or less."]}, "run_times": {"this_property": ["Our DFT code, r²SCAN+rVV10 single point, 55 runs: from 15 s (4 atoms, 1,120 k-points) to 1.8 min (8 atoms, 1,344 k-points) on 16 vCPUs, summing to 42 min.", "phonopy, phonon spectrum and thermal properties from given force constants (4 atoms): 1 s on 4 vCPUs (AMD EPYC).", "phonopy, phonon density of states from given force constants (4 atoms): 1 s on 4 vCPUs (AMD EPYC).", "phonopy, phonon dispersion from given force constants (4 atoms): 2 s on 4 vCPUs (AMD EPYC).", "Together these used 11 vCPU-hours."]}}